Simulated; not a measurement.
{"series": "exchange with a surface group, as the site's atoms change (reaction: SnCl₄(g) + H* → SnCl₃* + HCl(g); crystal: Si; face: (001)-2×1; cover of the other sites: H)", "what_changes": "the site's atoms", "about": "These values are gathered from the members' own records, and the series may have further members that aren't given here. A pair of members is compared in the methods that have both. The methods disagree on it if two put it in opposite orders, each by more than any stated margin, and it's otherwise too close to tell if one is within that margin. Signs are counted likewise. A percentage is null where the mean size is within the margin. Agreement between methods doesn't show that they're right.", "quantities": [{"quantity": "the barrier from the lowest earlier minimum on the surface to the saddle, in eV", "methods_and_checks": [{"for": ["at a surface Ge atom next to Ge", "at a surface Si atom"], "about": "Plane-wave PAW DFT on slabs in the DFT code, with no zero-point terms. A learned potential proposed the structures, r²SCAN+rVV10 converged them, and any other method is a single point on those. This sort of step hasn't been checked against measurements. Where 17 of our saddles' energies from the gas were set against experiments, mostly for small molecules on silicon and metals, r²SCAN+rVV10 was off by 0.38 eV on average (70% of their mean size), and too low in 16. On the same structures the error was 0.30 eV (55%) in rev-vdW-DF2, 0.28 eV (51%) in RPBE. RPBE has no dispersion term, so can put a state that dispersion binds, as it does a large adsorbed molecule, far too high. The methods' agreement is therefore also counted without it."}, {"for": ["at a surface Ge atom next to Si"], "about": "Plane-wave PAW DFT on slabs in the DFT code, with no zero-point terms. A learned potential proposed the structures, r²SCAN+rVV10 converged them, and any other method is a single point on those. This sort of step hasn't been checked against measurements. Where 17 of our saddles' energies from the gas were set against experiments, mostly for small molecules on silicon and metals, r²SCAN+rVV10 was off by 0.38 eV on average (70% of their mean size), and too low in 16. On the same structures the error was 0.30 eV (55%) in rev-vdW-DF2, 0.28 eV (51%) in RPBE. RPBE has no dispersion term, so can put a state that dispersion binds, as it does a large adsorbed molecule, far too high. The methods' agreement is therefore also counted without it. A value “on a cluster” is a hybrid's on the slab, corrected to the named method on a cluster that is cut from it, and so isn't independent of that hybrid's."}], "members": [{"member": "at a surface Ge atom next to Ge", "note": "Its own record lists a doubt.", "r²SCAN+rVV10": 1.02, "HSE06-D3(BJ)": 1.06, "rev-vdW-DF2": 0.89, "RPBE": 1.41, "ωB97M-V": 1.29}, {"member": "at a surface Ge atom next to Si", "note": "Its own record lists a doubt.", "r²SCAN+rVV10": 1.24, "CCSD(T) on a cluster": 1.59, "HSE06-D3(BJ)": 1.28, "rev-vdW-DF2": 1.11, "RPBE": 1.56, "ωB97M-V": 1.61}, {"member": "at a surface Si atom", "note": "Its own record lists a doubt.", "r²SCAN+rVV10": 1.07, "HSE06-D3(BJ)": 1.07, "rev-vdW-DF2": 0.93, "RPBE": 1.43, "ωB97M-V": 1.34}], "agreement": {"margin": 0.03, "all methods but RPBE and CCSD(T) on a cluster": {"on_each_member's_sign": {"agree": 3, "disagree": 0}, "on_each_pair's_order": {"agree": 2, "disagree": 0, "too_close_to_tell": 1}}, "all methods": {"on_each_member's_sign": {"agree": 3, "disagree": 0}, "on_each_pair's_order": {"agree": 2, "disagree": 0, "too_close_to_tell": 1}}, "HSE06-D3(BJ) against r²SCAN+rVV10": {"on_each_member's_sign": {"agree": 3, "disagree": 0}, "on_each_pair's_order": {"agree": 2, "disagree": 0, "too_close_to_tell": 1}, "mean_difference": 0.0267, "mean_absolute_difference_as_percent_of_the_mean_size": 2.4, "mean_absolute_difference_in_changes_between_members_as_percent_of_their_mean_size": 18.2}, "rev-vdW-DF2 against r²SCAN+rVV10": {"on_each_member's_sign": {"agree": 3, "disagree": 0}, "on_each_pair's_order": {"agree": 3, "disagree": 0}, "mean_difference": -0.133, "mean_absolute_difference_as_percent_of_the_mean_size": 12.0, "mean_absolute_difference_in_changes_between_members_as_percent_of_their_mean_size": 4.5}, "ωB97M-V against r²SCAN+rVV10": {"on_each_member's_sign": {"agree": 3, "disagree": 0}, "on_each_pair's_order": {"agree": 3, "disagree": 0}, "mean_difference": 0.303, "mean_absolute_difference_as_percent_of_the_mean_size": 27.3, "mean_absolute_difference_in_changes_between_members_as_percent_of_their_mean_size": 45.5}, "RPBE against r²SCAN+rVV10": {"on_each_member's_sign": {"agree": 3, "disagree": 0}, "on_each_pair's_order": {"agree": 2, "disagree": 0, "too_close_to_tell": 1}, "mean_difference": 0.357, "mean_absolute_difference_as_percent_of_the_mean_size": 32.1, "mean_absolute_difference_in_changes_between_members_as_percent_of_their_mean_size": 31.8}}}, {"quantity": "the largest rise on the whole way from the reactants to the products, any desorption included, in eV", "methods_and_checks": [{"for": ["at a surface Ge atom next to Ge", "at a surface Si atom"], "about": "Plane-wave PAW DFT on slabs in the DFT code, with no zero-point terms. A learned potential proposed the structures, r²SCAN+rVV10 converged them, and any other method is a single point on those. This sort of step hasn't been checked against measurements. Where 17 of our saddles' energies from the gas were set against experiments, mostly for small molecules on silicon and metals, r²SCAN+rVV10 was off by 0.38 eV on average (70% of their mean size), and too low in 16. On the same structures the error was 0.30 eV (55%) in rev-vdW-DF2, 0.28 eV (51%) in RPBE. RPBE has no dispersion term, so can put a state that dispersion binds, as it does a large adsorbed molecule, far too high. The methods' agreement is therefore also counted without it."}, {"for": ["at a surface Ge atom next to Si"], "about": "Plane-wave PAW DFT on slabs in the DFT code, with no zero-point terms. A learned potential proposed the structures, r²SCAN+rVV10 converged them, and any other method is a single point on those. This sort of step hasn't been checked against measurements. Where 17 of our saddles' energies from the gas were set against experiments, mostly for small molecules on silicon and metals, r²SCAN+rVV10 was off by 0.38 eV on average (70% of their mean size), and too low in 16. On the same structures the error was 0.30 eV (55%) in rev-vdW-DF2, 0.28 eV (51%) in RPBE. RPBE has no dispersion term, so can put a state that dispersion binds, as it does a large adsorbed molecule, far too high. The methods' agreement is therefore also counted without it. A value “on a cluster” is a hybrid's on the slab, corrected to the named method on a cluster that is cut from it, and so isn't independent of that hybrid's."}], "members": [{"member": "at a surface Ge atom next to Ge", "note": "Its own record lists a doubt.", "r²SCAN+rVV10": 1.02, "HSE06-D3(BJ)": 1.06, "rev-vdW-DF2": 0.89, "RPBE": 1.79, "ωB97M-V": 1.29}, {"member": "at a surface Ge atom next to Si", "note": "Its own record lists a doubt.", "r²SCAN+rVV10": 1.24, "CCSD(T) on a cluster": 1.59, "HSE06-D3(BJ)": 1.28, "rev-vdW-DF2": 1.11, "RPBE": 1.95, "ωB97M-V": 1.61}, {"member": "at a surface Si atom", "note": "Its own record lists a doubt.", "r²SCAN+rVV10": 1.07, "HSE06-D3(BJ)": 1.07, "rev-vdW-DF2": 0.93, "RPBE": 1.82, "ωB97M-V": 1.34}], "agreement": {"margin": 0.03, "all methods but RPBE and CCSD(T) on a cluster": {"on_each_member's_sign": {"agree": 3, "disagree": 0}, "on_each_pair's_order": {"agree": 2, "disagree": 0, "too_close_to_tell": 1}}, "all methods": {"on_each_member's_sign": {"agree": 3, "disagree": 0}, "on_each_pair's_order": {"agree": 2, "disagree": 0, "too_close_to_tell": 1}}, "HSE06-D3(BJ) against r²SCAN+rVV10": {"on_each_member's_sign": {"agree": 3, "disagree": 0}, "on_each_pair's_order": {"agree": 2, "disagree": 0, "too_close_to_tell": 1}, "mean_difference": 0.0267, "mean_absolute_difference_as_percent_of_the_mean_size": 2.4, "mean_absolute_difference_in_changes_between_members_as_percent_of_their_mean_size": 18.2}, "rev-vdW-DF2 against r²SCAN+rVV10": {"on_each_member's_sign": {"agree": 3, "disagree": 0}, "on_each_pair's_order": {"agree": 3, "disagree": 0}, "mean_difference": -0.133, "mean_absolute_difference_as_percent_of_the_mean_size": 12.0, "mean_absolute_difference_in_changes_between_members_as_percent_of_their_mean_size": 4.5}, "ωB97M-V against r²SCAN+rVV10": {"on_each_member's_sign": {"agree": 3, "disagree": 0}, "on_each_pair's_order": {"agree": 3, "disagree": 0}, "mean_difference": 0.303, "mean_absolute_difference_as_percent_of_the_mean_size": 27.3, "mean_absolute_difference_in_changes_between_members_as_percent_of_their_mean_size": 45.5}, "RPBE against r²SCAN+rVV10": {"on_each_member's_sign": {"agree": 3, "disagree": 0}, "on_each_pair's_order": {"agree": 2, "disagree": 0, "too_close_to_tell": 1}, "mean_difference": 0.743, "mean_absolute_difference_as_percent_of_the_mean_size": 67.0, "mean_absolute_difference_in_changes_between_members_as_percent_of_their_mean_size": 27.3}}}, {"quantity": "the saddle's energy from the gas, in eV", "methods_and_checks": [{"for": ["at a surface Ge atom next to Ge", "at a surface Si atom"], "about": "Plane-wave PAW DFT on slabs in the DFT code, with no zero-point terms. A learned potential proposed the structures, r²SCAN+rVV10 converged them, and any other method is a single point on those. This sort of step hasn't been checked against measurements. Where 17 of our saddles' energies from the gas were set against experiments, mostly for small molecules on silicon and metals, r²SCAN+rVV10 was off by 0.38 eV on average (70% of their mean size), and too low in 16. On the same structures the error was 0.30 eV (55%) in rev-vdW-DF2, 0.28 eV (51%) in RPBE. RPBE has no dispersion term, so can put a state that dispersion binds, as it does a large adsorbed molecule, far too high. The methods' agreement is therefore also counted without it."}, {"for": ["at a surface Ge atom next to Si"], "about": "Plane-wave PAW DFT on slabs in the DFT code, with no zero-point terms. A learned potential proposed the structures, r²SCAN+rVV10 converged them, and any other method is a single point on those. This sort of step hasn't been checked against measurements. Where 17 of our saddles' energies from the gas were set against experiments, mostly for small molecules on silicon and metals, r²SCAN+rVV10 was off by 0.38 eV on average (70% of their mean size), and too low in 16. On the same structures the error was 0.30 eV (55%) in rev-vdW-DF2, 0.28 eV (51%) in RPBE. RPBE has no dispersion term, so can put a state that dispersion binds, as it does a large adsorbed molecule, far too high. The methods' agreement is therefore also counted without it. A value “on a cluster” is a hybrid's on the slab, corrected to the named method on a cluster that is cut from it, and so isn't independent of that hybrid's."}], "members": [{"member": "at a surface Ge atom next to Ge", "note": "Its own record lists a doubt.", "r²SCAN+rVV10": 0.65, "HSE06-D3(BJ)": 0.51, "rev-vdW-DF2": 0.54, "RPBE": 1.79, "ωB97M-V": 0.81}, {"member": "at a surface Ge atom next to Si", "note": "Its own record lists a doubt.", "r²SCAN+rVV10": 0.87, "CCSD(T) on a cluster": 1.13, "HSE06-D3(BJ)": 0.72, "rev-vdW-DF2": 0.75, "RPBE": 1.95, "ωB97M-V": 1.13}, {"member": "at a surface Si atom", "note": "Its own record lists a doubt.", "r²SCAN+rVV10": 0.7, "HSE06-D3(BJ)": 0.51, "rev-vdW-DF2": 0.56, "RPBE": 1.82, "ωB97M-V": 0.86}], "agreement": {"margin": 0.03, "all methods but RPBE and CCSD(T) on a cluster": {"on_each_member's_sign": {"agree": 3, "disagree": 0}, "on_each_pair's_order": {"agree": 2, "disagree": 0, "too_close_to_tell": 1}}, "all methods": {"on_each_member's_sign": {"agree": 3, "disagree": 0}, "on_each_pair's_order": {"agree": 2, "disagree": 0, "too_close_to_tell": 1}}, "HSE06-D3(BJ) against r²SCAN+rVV10": {"on_each_member's_sign": {"agree": 3, "disagree": 0}, "on_each_pair's_order": {"agree": 2, "disagree": 0, "too_close_to_tell": 1}, "mean_difference": -0.16, "mean_absolute_difference_as_percent_of_the_mean_size": 21.6, "mean_absolute_difference_in_changes_between_members_as_percent_of_their_mean_size": 22.7}, "rev-vdW-DF2 against r²SCAN+rVV10": {"on_each_member's_sign": {"agree": 3, "disagree": 0}, "on_each_pair's_order": {"agree": 2, "disagree": 0, "too_close_to_tell": 1}, "mean_difference": -0.123, "mean_absolute_difference_as_percent_of_the_mean_size": 16.7, "mean_absolute_difference_in_changes_between_members_as_percent_of_their_mean_size": 13.6}, "ωB97M-V against r²SCAN+rVV10": {"on_each_member's_sign": {"agree": 3, "disagree": 0}, "on_each_pair's_order": {"agree": 3, "disagree": 0}, "mean_difference": 0.193, "mean_absolute_difference_as_percent_of_the_mean_size": 26.1, "mean_absolute_difference_in_changes_between_members_as_percent_of_their_mean_size": 45.5}, "RPBE against r²SCAN+rVV10": {"on_each_member's_sign": {"agree": 3, "disagree": 0}, "on_each_pair's_order": {"agree": 2, "disagree": 0, "too_close_to_tell": 1}, "mean_difference": 1.11, "mean_absolute_difference_as_percent_of_the_mean_size": 150.5, "mean_absolute_difference_in_changes_between_members_as_percent_of_their_mean_size": 27.3}}}, {"quantity": "the adsorption energy, in eV", "methods_and_checks": [{"for": ["at a surface Ge atom next to Ge", "at a surface Si atom"], "about": "Plane-wave PAW DFT on slabs in the DFT code, with no zero-point terms. A learned potential proposed the structures, r²SCAN+rVV10 converged them, and any other method is a single point on those. This sort of step hasn't been checked against measurements. Where 17 of our saddles' energies from the gas were set against experiments, mostly for small molecules on silicon and metals, r²SCAN+rVV10 was off by 0.38 eV on average (70% of their mean size), and too low in 16. On the same structures the error was 0.30 eV (55%) in rev-vdW-DF2, 0.28 eV (51%) in RPBE. RPBE has no dispersion term, so can put a state that dispersion binds, as it does a large adsorbed molecule, far too high. The methods' agreement is therefore also counted without it."}, {"for": ["at a surface Ge atom next to Si"], "about": "Plane-wave PAW DFT on slabs in the DFT code, with no zero-point terms. A learned potential proposed the structures, r²SCAN+rVV10 converged them, and any other method is a single point on those. This sort of step hasn't been checked against measurements. Where 17 of our saddles' energies from the gas were set against experiments, mostly for small molecules on silicon and metals, r²SCAN+rVV10 was off by 0.38 eV on average (70% of their mean size), and too low in 16. On the same structures the error was 0.30 eV (55%) in rev-vdW-DF2, 0.28 eV (51%) in RPBE. RPBE has no dispersion term, so can put a state that dispersion binds, as it does a large adsorbed molecule, far too high. The methods' agreement is therefore also counted without it. A value “on a cluster” is a hybrid's on the slab, corrected to the named method on a cluster that is cut from it, and so isn't independent of that hybrid's."}], "members": [{"member": "at a surface Ge atom next to Ge", "note": "Its own record lists a doubt.", "r²SCAN+rVV10": -0.37, "HSE06-D3(BJ)": -0.55, "rev-vdW-DF2": -0.35, "RPBE": 0.38, "ωB97M-V": -0.47}, {"member": "at a surface Ge atom next to Si", "note": "Its own record lists a doubt.", "r²SCAN+rVV10": -0.37, "CCSD(T) on a cluster": -0.46, "HSE06-D3(BJ)": -0.55, "rev-vdW-DF2": -0.35, "RPBE": 0.4, "ωB97M-V": -0.48}, {"member": "at a surface Si atom", "note": "Its own record lists a doubt.", "r²SCAN+rVV10": -0.38, "HSE06-D3(BJ)": -0.56, "rev-vdW-DF2": -0.36, "RPBE": 0.39, "ωB97M-V": -0.49}], "agreement": {"margin": 0.03, "all methods but RPBE and CCSD(T) on a cluster": {"on_each_member's_sign": {"agree": 3, "disagree": 0}, "on_each_pair's_order": {"agree": 0, "disagree": 0, "too_close_to_tell": 3}}, "all methods": {"on_each_member's_sign": {"agree": 0, "disagree": 3}, "on_each_pair's_order": {"agree": 0, "disagree": 0, "too_close_to_tell": 3}}, "HSE06-D3(BJ) against r²SCAN+rVV10": {"on_each_member's_sign": {"agree": 3, "disagree": 0}, "on_each_pair's_order": {"agree": 0, "disagree": 0, "too_close_to_tell": 3}, "mean_difference": -0.18, "mean_absolute_difference_as_percent_of_the_mean_size": 48.2, "mean_absolute_difference_in_changes_between_members_as_percent_of_their_mean_size": null}, "rev-vdW-DF2 against r²SCAN+rVV10": {"on_each_member's_sign": {"agree": 3, "disagree": 0}, "on_each_pair's_order": {"agree": 0, "disagree": 0, "too_close_to_tell": 3}, "mean_difference": 0.02, "mean_absolute_difference_as_percent_of_the_mean_size": 5.4, "mean_absolute_difference_in_changes_between_members_as_percent_of_their_mean_size": null}, "ωB97M-V against r²SCAN+rVV10": {"on_each_member's_sign": {"agree": 3, "disagree": 0}, "on_each_pair's_order": {"agree": 0, "disagree": 0, "too_close_to_tell": 3}, "mean_difference": -0.107, "mean_absolute_difference_as_percent_of_the_mean_size": 28.6, "mean_absolute_difference_in_changes_between_members_as_percent_of_their_mean_size": null}, "RPBE against r²SCAN+rVV10": {"on_each_member's_sign": {"agree": 0, "disagree": 3}, "on_each_pair's_order": {"agree": 0, "disagree": 0, "too_close_to_tell": 3}, "mean_difference": 0.763, "mean_absolute_difference_as_percent_of_the_mean_size": 204.5, "mean_absolute_difference_in_changes_between_members_as_percent_of_their_mean_size": null}}}, {"quantity": "the reaction energy, in eV", "methods_and_checks": [{"for": ["at a surface Ge atom next to Ge", "at a surface Si atom"], "about": "Plane-wave PAW DFT on slabs in the DFT code, with no zero-point terms. A learned potential proposed the structures, r²SCAN+rVV10 converged them, and any other method is a single point on those. This sort of step hasn't been checked against measurements. Where 17 of our saddles' energies from the gas were set against experiments, mostly for small molecules on silicon and metals, r²SCAN+rVV10 was off by 0.38 eV on average (70% of their mean size), and too low in 16. On the same structures the error was 0.30 eV (55%) in rev-vdW-DF2, 0.28 eV (51%) in RPBE. RPBE has no dispersion term, so can put a state that dispersion binds, as it does a large adsorbed molecule, far too high. The methods' agreement is therefore also counted without it."}, {"for": ["at a surface Ge atom next to Si"], "about": "Plane-wave PAW DFT on slabs in the DFT code, with no zero-point terms. A learned potential proposed the structures, r²SCAN+rVV10 converged them, and any other method is a single point on those. This sort of step hasn't been checked against measurements. Where 17 of our saddles' energies from the gas were set against experiments, mostly for small molecules on silicon and metals, r²SCAN+rVV10 was off by 0.38 eV on average (70% of their mean size), and too low in 16. On the same structures the error was 0.30 eV (55%) in rev-vdW-DF2, 0.28 eV (51%) in RPBE. RPBE has no dispersion term, so can put a state that dispersion binds, as it does a large adsorbed molecule, far too high. The methods' agreement is therefore also counted without it. A value “on a cluster” is a hybrid's on the slab, corrected to the named method on a cluster that is cut from it, and so isn't independent of that hybrid's."}], "members": [{"member": "at a surface Ge atom next to Ge", "note": "Its own record lists a doubt.", "r²SCAN+rVV10": -0.49, "HSE06-D3(BJ)": -0.8, "rev-vdW-DF2": -0.61, "RPBE": -0.02, "ωB97M-V": -0.57}, {"member": "at a surface Ge atom next to Si", "note": "Its own record lists a doubt.", "r²SCAN+rVV10": -0.49, "CCSD(T) on a cluster": -0.6, "HSE06-D3(BJ)": -0.79, "rev-vdW-DF2": -0.61, "RPBE": 0.0, "ωB97M-V": -0.57}, {"member": "at a surface Si atom", "note": "Its own record lists a doubt.", "r²SCAN+rVV10": -0.31, "HSE06-D3(BJ)": -0.63, "rev-vdW-DF2": -0.41, "RPBE": 0.2, "ωB97M-V": -0.39}], "agreement": {"margin": 0.03, "all methods but RPBE and CCSD(T) on a cluster": {"on_each_member's_sign": {"agree": 3, "disagree": 0}, "on_each_pair's_order": {"agree": 2, "disagree": 0, "too_close_to_tell": 1}}, "all methods": {"on_each_member's_sign": {"agree": 0, "disagree": 1, "too_close_to_tell": 2}, "on_each_pair's_order": {"agree": 2, "disagree": 0, "too_close_to_tell": 1}}, "HSE06-D3(BJ) against r²SCAN+rVV10": {"on_each_member's_sign": {"agree": 3, "disagree": 0}, "on_each_pair's_order": {"agree": 2, "disagree": 0, "too_close_to_tell": 1}, "mean_difference": -0.31, "mean_absolute_difference_as_percent_of_the_mean_size": 72.1, "mean_absolute_difference_in_changes_between_members_as_percent_of_their_mean_size": 11.1}, "rev-vdW-DF2 against r²SCAN+rVV10": {"on_each_member's_sign": {"agree": 3, "disagree": 0}, "on_each_pair's_order": {"agree": 2, "disagree": 0, "too_close_to_tell": 1}, "mean_difference": -0.113, "mean_absolute_difference_as_percent_of_the_mean_size": 26.4, "mean_absolute_difference_in_changes_between_members_as_percent_of_their_mean_size": 11.1}, "ωB97M-V against r²SCAN+rVV10": {"on_each_member's_sign": {"agree": 3, "disagree": 0}, "on_each_pair's_order": {"agree": 2, "disagree": 0, "too_close_to_tell": 1}, "mean_difference": -0.08, "mean_absolute_difference_as_percent_of_the_mean_size": 18.6, "mean_absolute_difference_in_changes_between_members_as_percent_of_their_mean_size": 0.0}, "RPBE against r²SCAN+rVV10": {"on_each_member's_sign": {"agree": 0, "disagree": 1, "too_close_to_tell": 2}, "on_each_pair's_order": {"agree": 2, "disagree": 0, "too_close_to_tell": 1}, "mean_difference": 0.49, "mean_absolute_difference_as_percent_of_the_mean_size": 114.0, "mean_absolute_difference_in_changes_between_members_as_percent_of_their_mean_size": 22.2}}}]}